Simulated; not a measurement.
{"formula": "SrPt3Zn2", "space_group": "P6/mmm", "property": "plasma frequency and Fermi velocity", "method": {"name": "r²SCAN", "program": "The DFT code and BoltzTraP2 26.3.1", "known_error": "In our tests on 28 metals, its plasma frequencies missed the measured ones by 13% in the median and were mostly too high, most of all in the magnets Fe and FeSn, at 1.7 and 2.6 times the measured."}, "notes": ["BoltzTraP2 interpolated the bands from 952 irreducible k-points. The sums over the Fermi surface are at 300 K, without spin–orbit coupling. The plasma frequency is Drude's, unscreened. All electrons are taken to have one mean free path λ, which isn't calculated. Correlations that make electrons heavier are left out."], "structure": {"cell": {"a": 5.62, "c": 3.977}, "sites": [["Sr", "1a", 0, 0, 0], ["Pt", "3g", 0.5, 0, 0.5], ["Zn", "2c", "1/3", "2/3", 0]], "relaxed_in": "r²SCAN", "starting_structure": "a calculated one from the Alexandria database"}, "values": {"plasma_frequency_eV": 5.38, "rms_fermi_velocity_1e5_m_per_s": 7.85, "resistivity_times_mean_free_path_1e-16_ohm_m2": 14.0, "lowest_plasma_frequency_eV": 3.85, "highest_plasma_frequency_eV": 7.57, "resistivity_times_mean_free_path_along_best_axis_1e-16_ohm_m2": 8.07, "resistivity_times_mean_free_path_along_worst_axis_1e-16_ohm_m2": 22.0}, "ground_state": {"method": "r²SCAN", "program": "dft", "energy_above_hull_meV_per_atom": 0, "magnetic_order": "none"}, "notes_on_the_results": {"notes": ["The plasma frequency is 3.85 eV in the ab plane and 7.57 along c, with a root mean square of 5.38. On their own k-mesh, these sums have 0.33 states per eV and atom at the Fermi level.", "The resistivity times λ is 22.0 × 10⁻¹⁶ Ω m² in the ab plane and 8.07 along c, with a harmonic mean of 14.0."]}, "run_times": {"this_property": ["r²SCAN single point with band energies, 5 runs (6 atoms, 490 k-points): from 11 s (bands at 84 k-points) to 25 s (bands at 320 k-points) on 4 vCPUs (AMD EPYC), summing to 97 s.", "r²SCAN single point with band energies, 2 runs (6 atoms, 490 k-points): 8 s (bands at 396 k-points) and 17 s (bands at 952 k-points) on 16 vCPUs (AMD EPYC).", "BoltzTraP2, band interpolation and Boltzmann transport, 4 runs (6 atoms, 4 bands): from 7 s (84 irreducible k-points) to 14 s (952 irreducible k-points) on 4 vCPUs (Intel Xeon), summing to 36 s.", "Together these used 16 vCPU-minutes."]}}